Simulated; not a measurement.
{"formula": "CdPdF6", "space_group": "R-3", "property": "point defect", "of": {"defect": "Li on Cd's site"}, "method": {"name": "DD-RSH-CAM supercell at one k-point, with the atoms held where r²SCAN left them after a search in PBEsol, and corrected for its size", "program": "VASP 6.6.1, with our DFT code for the band gap and the permittivities, and pydefect 0.10.1 for the correction", "known_error": "Four deep acceptors' levels were 0.4 to 1.2 eV deeper than measured."}, "notes": ["Charges from +1 to −1 were calculated, in a supercell of 64 atoms whose images lie 10.2 Å apart. There, at one mean-value k-point, away from Γ, VASP relaxed nine defect structures with PBEsol, and then, with r²SCAN, the best at each charge that the defect held. A relaxation stops, often at its first step in the second functional, once it is predicted to gain under 4 meV more in the first or 8 meV in the second, and that gain is counted. One that runs out of steps may have up to 50 meV left. The size correction (after Kumagai and Oba) uses a static permittivity of 5.4 to 6.2 by axis.", "VASP then ran DD-RSH-CAM on four of the defect's structures and on the perfect cell, with the atoms held. Those are the states that were stable in r²SCAN or might become so, and the hybrid hasn't tested any other charge. The valence-band top is the perfect cell's highest level, moved by r²SCAN's step from its k-point to the true top, and the gap of 7.3 eV is DD-RSH-CAM's by our DFT code. DD-RSH-CAM's share of exact exchange falls from 100% at short range to 32% at long range, which is the inverse of the crystal's electronic permittivity, and is half way between at 0.4 Å. Where a band edge is made of d levels whose shell isn't full, DD-RSH-CAM's gap can be far too wide: by 1 to 3 eV in the monoxides from MnO to NiO (Liu et al., 2020, J. Phys.: Condens. Matter 32, 015502). In our tests it is 0.7 eV too wide in TiO₂, whose shell is empty, and in LiCoO₂, whose cobalt has no moment, it is 6.5 eV where HSE06 gives 4.2.", "Each charge's spin was chosen at a k-point that splits degenerate levels, and in PBEsol unless another came close there, so a higher one may be the true one. Only the nearest neighbours are listed, so longer bonds may be left out.", "The remaining notes are on the crystal's structure and ground state.", "In our tests on compounds of Rh, Ir, Pd, Pt or Au with oxygen or a halogen, the gap in r²SCAN was typically 30 to 50% narrower than HSE06's, which may itself be too wide."], "caution": "Some of these results are doubtful; see the notes after them.", "structure": {"cell": {"a": 5.085, "c": 14.476}, "sites": [["Cd", "3a", 0, 0, 0], ["Pd", "3b", 0, 0, 0.5], ["F", "18f", 0.0217, 0.3673, 0.0892]], "relaxed_in": "r²SCAN", "starting_structure": "a calculated one from the Materials Project"}, "values": {"host_band_gap_eV": 7.28, "stable_charges": [1, 0, -1], "further_charges_may_be_stable": true, "transition_levels": [{"charges": "+1/0", "above_valence_band_eV": 1.44, "below_conduction_band_eV": 5.84}, {"charges": "0/-1", "above_valence_band_eV": 2.38, "below_conduction_band_eV": 4.89}]}, "ground_state": {"method": "r²SCAN", "program": "our DFT code", "energy_above_hull_meV_per_atom": 0, "magnetic_order": "none"}, "notes_on_the_results": {"notes": ["As the Fermi level rises through the gap, the defect's charge goes from +1 to 0, then −1. (+1/0) lies 1.44 eV above the valence-band top and 5.84 eV below the conduction-band bottom. (0/−1) lies 2.38 eV above the valence-band top and 4.89 eV below the conduction-band bottom.", "Counting from the valence-band top, the study from r²SCAN's energies, in HSE06's gap of 4.1 eV, has (0/−1) at 1.36 eV. That puts (0/−1) 2.72 eV below HSE06's conduction-band bottom. That study's energy at a charge of 0 isn't plain r²SCAN's, whose self-interaction tends to spread a carrier. The trapped hole's energy is taken from its orbital, as calculated in the same structure without that carrier.", "At a charge of −1, it has 6 F at 2.10 to 2.13 Å, where Cd had 6 F at 2.23 Å. At a charge of 0, with one unpaired electron and 84% of the atoms' spin on one F, it has 6 F at 1.98 to 2.35 Å, where Cd had 6 F at 2.23 Å. At a charge of +1, with two unpaired electrons and 87% of the atoms' spin on two F, it has 6 F at 2.09 to 2.13 Å, where Cd had 6 F at 2.23 Å.", "At a charge of +1, DD-RSH-CAM leaves a force of 4.7 eV/Å, net of any in the perfect cell, on an atom, so that state might gain up to some tenths of an eV by relaxing. With self-interaction taken out, the study in r²SCAN traps a hole 1.36 eV from the valence-band top, at a charge of 0. Methods can differ by half an eV or more on such a carrier, even on one structure.", "No starting structure put a second hole into the first one's distortion, so a state with two may lie lower than any here, which would deepen its level or add one."]}, "run_times": {"this_property": ["Our DFT code, r²SCAN DFPT permittivity and Born charges with their ground state (8 atoms, 162 k-points, further k-points of its own for the field's response): 9 s on 16 vCPUs (AMD EPYC).", "Our DFT code, RPA@r²SCAN dielectric matrix at one q-point with its ground state (8 atoms, 4 k-points, 970 empty bands, 150 eV screening cutoff): 15 s on 16 vCPUs (Intel Xeon).", "Our DFT code, DD-RSH-CAM single point (8 atoms, 98 k-points): 29 s on 16 vCPUs (Intel Xeon).", "Our DFT code, DD-RSH-CAM's screened stand-in single point with band energies (8 atoms, 98 k-points, bands at 1 k-point): 37 s on 16 vCPUs (Intel Xeon).", "Our DFT code, r²SCAN single point (8 atoms, 98 k-points): 5 s on 4 vCPUs (Intel Xeon).", "Our DFT code, HSE06 single point with band energies (8 atoms, 98 k-points, bands at 1 k-point): 40 s on 16 vCPUs (Intel Xeon).", "Our DFT code, r²SCAN single point with band energies (8 atoms, 196 k-points, bands at 4 k-points): 10 s on 4 vCPUs (Intel Xeon).", "Our DFT code, r²SCAN DFPT Γ-point phonons, permittivity and Born charges with their ground state (8 atoms, 162 k-points, further k-points of its own for the field's response): 20 s on 16 vCPUs (Intel Xeon).", "pydefect, finite-size charge corrections, 16 runs: 1 to 4 s each on 4 vCPUs, summing to 40 s.", "Its runs, timed or not, include those on the perfect crystal, and the semilocal search for the defect's structures."]}}